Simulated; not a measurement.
{"formula": "CrNbN", "space_group": "P4/nmm", "property": "magnetocrystalline anisotropy and orbital moments", "method": {"name": "r²SCAN with spin–orbit coupling, in the projected form, by second variation, summed by tetrahedra", "program": "dft", "known_error": "On 20 ferromagnetic metals in our tests, given their measured structures and orders, it had the measured easy direction for 16 and the anisotropy constant within a factor of two for 10, but another order can reverse its sign. r²SCAN has no unique form for spins that can tilt. On 60 random magnets with small cells, in the DFT code but with smearing, older PAW data and coarser k-meshes, the spin–orbit part in its multicollinear form, which we trust less, differed from the projected form's by a median of 21%, and had the other sign for 6. In the projected form, second variation came within 10% of self-consistent runs for 56 of the 58 of those that had both."}, "notes": ["In the calculated order, spins are opposed in all of the Cr–Cr pairs at 2.52 Å and in none at 3.03 Å. The real crystal's pattern can be another.", "The anisotropy is for 0 K, and includes the dipolar energy. We haven't tested the orbital moments against measurements.", "The remaining notes are on the crystal's structure and ground state.", "r²SCAN can give a metal moments that are too large, or that the real one lacks, and can choose the wrong order.", "r²SCAN puts the magnetic metals Cr, Fe and Co too low in energy beside many of their compounds, so this crystal's energy above the hull may be too high."], "values": {"anisotropy_constant_MJ_per_m3": 0.11, "anisotropy_energy_meV_per_magnetic_atom": 0.024, "easy_axis": "c", "direction_is_clear_of_the_k_point_error": true, "orbital_moments_μB": {"spins along c": {"Cr": -0.008, "Nb": -0.007}, "spins along a": {"Cr": -0.003, "Nb": -0.013}}}, "structure": {"origin_choice": 2, "cell": {"a": 3.027, "c": 7.405}, "sites": [["Cr", "2c", 0.25, 0.25, 0.0894], ["Nb", "2c", 0.25, 0.25, 0.6746], ["N", "2c", 0.25, 0.25, 0.3636]], "relaxed_in": "r²SCAN", "starting_structure": "a measured one from the Crystallography Open Database"}, "ground_state": {"method": "r²SCAN", "program": "dft", "energy_above_hull_meV_per_atom": 70, "magnetic_order": "antiferromagnetic"}, "notes_on_the_results": {"notes": ["Spin–orbit coupling is added to the collinear state by second variation. In r²SCAN the spin moments within atomic spheres are Cr ±1.36, Nb ±0.19 μB.", "The easy axis is c. Spins at right angles to it, along a, cost 0.0242 meV per magnetic atom more, so K = 0.114 MJ/m³, to within about 0.022 from the k-points and how they are summed.", "In meV per magnetic atom, the energy along a less that along c is made of +0.0316 from spin–orbit coupling in second variation with smearing, −0.0017 from removing the smearing and −0.0057 from the dipolar fields between the atoms (without a sample's shape). Half the change in each element's spin–orbit energy is Cr −0.0117, Nb +0.0437, N −0.0005. That splits what two elements cause together equally between them, and would add up to the first part if second order were exact.", "Orbital moments are means over a site's atoms, projected on orthogonalised (Löwdin) atomic orbitals, in second variation, and positive where parallel to the atom's spin.", "The dipolar part is summed over the spin density of the run without spin–orbit coupling. It leaves out each atom's field on itself, taking an atom to be all the points that lie nearest to it. With touching spheres as the atoms, it would be −0.0061 meV per magnetic atom, in place of −0.0057.", "In its projected form, r²SCAN sees the spin density only along the direction that is being tested, so a tilt of the spins away from that direction has no exchange field.", "The finest k-mesh has 2,304 points. The directions' energies are summed on it by tetrahedra, which have no smearing but converge more slowly with the k-mesh. The density, the spin and orbital moments and the elements' shares have a Gaussian smearing of 0.1 eV. The PAW data and the cutoff, of 561 eV, are the defaults of the DFT code."]}, "run_times": {"this_property": ["r²SCAN single point (12 atoms, 288 k-points, spin-polarised): 31 s on 4 vCPUs (Intel Xeon).", "NumPy and SciPy, dipolar sum over the spin density: 7 s on 4 vCPUs (Intel Xeon).", "r²SCAN single point with force-theorem magnetic anisotropy, continued from the converged state (12 atoms, 288 k-points, 2,304-point k-mesh for the non-self-consistent bands, spin-polarised): 6.7 min on 4 vCPUs (Intel Xeon).", "Together these used 29 vCPU-minutes."]}}